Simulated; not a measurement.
{"formula": "LaPtSi", "space_group": "P2_13", "property": "orbital make-up of the electronic states", "method": {"name": "r²SCAN, with Löwdin's projections of the states", "program": "our DFT code", "known_error": "In our tests on 61 crystals, our DFT code and VASP agreed within 0.05 eV on a centre and 1 point on a share nine times in ten, but another choice of orbitals often changes a share by 10 to 60% of itself, and typically moves a centre by 0.1 eV, or by 0.3 for an early metal's d and 0.7 for a metal's p."}, "notes": ["Our DFT code projects the states on free atoms' orbitals, made orthogonal by Löwdin's method, and our own script averages over energy, so counts and shares are approximate.", "A shell's centre is the mean energy of the middle 80% of its filled states, over all its element's atoms, and its marks are the means around their 10% and 90% points. Its count includes its share of the bonds, so a formally empty shell has one too.", "Energies are from the Fermi level, and states are counted down to −12 eV, or −17 for La 5d and Si 3p. A shell may have gaps between its marks, so its centre is a mean and needn't be a level. Weight in a distant band can pull a mark far out, and the centre too.", "Densities of states are of both spins, and are converged to about 5%, except beside narrow peaks and in dips. Those at the Fermi level are averaged over about 0.1 eV, so beside a steep edge they take in its tail.", "The rest of the states lies in shells that aren't named, such as most elements' outer s, or in no orbital, as between the atoms. Most metals' empty p shells aren't projected on, so their neighbours' counts and shares take in part of that weight.", "The d shell of La is wide enough to take in part of the neighbours' states, so its weight in the filled states and at the Fermi level can be too high.", "The f shell of La is empty in the free atom, so its count is mixed in from other states, and its weight in the filled states and at the Fermi level depends much on the projection.", "These states are calculated without spin–orbit coupling, which would split Pt 5d."], "values": {"filled_shells": {"La 5d": {"electrons_per_atom": 2.1, "centre_eV": -2.4, "lower_mark_eV": -6.8, "upper_mark_eV": -0.3}, "La 4f": {"electrons_per_atom": 0.2, "centre_eV": -1.97, "lower_mark_eV": -5.2, "upper_mark_eV": -0.2}, "Pt 5d": {"electrons_per_atom": 9.0, "centre_eV": -3.99, "lower_mark_eV": -5.6, "upper_mark_eV": -2.4}, "Si 3p": {"electrons_per_atom": 2.9, "centre_eV": -3.22, "lower_mark_eV": -5.6, "upper_mark_eV": -0.8}}, "states_at_the_fermi_level_per_eV_per_atom": 0.46, "mean_states_per_eV_per_atom_in_ranges_from_the_fermi_level": {"−1.5 to 0 eV": 0.55, "−0.3 to 0 eV": 0.62, "0 to 0.3 eV": 0.44, "0 to 1.5 eV": 0.59}, "shares_at_the_fermi_level_percent": {"La 5d": 46, "Si 3p": 23, "Pt 5d": 15, "La 4f": 5, "the rest": 12}, "states_at_the_fermi_level_per_eV_per_atom_of_its_element": {"La 5d": 0.64, "La 4f": 0.071, "Pt 5d": 0.2, "Si 3p": 0.32}}, "structure": {"cell": {"a": 6.456}, "sites": [["La", "4a", 0.1073, 0.1073, 0.1073], ["Pt", "4a", 0.4166, 0.4166, 0.4166], ["Si", "4a", 0.8265, 0.8265, 0.8265]], "relaxed_in": "r²SCAN", "starting_structure": "a calculated one from the Alexandria database"}, "ground_state": {"method": "r²SCAN", "program": "our DFT code", "energy_above_hull_meV_per_atom": 0, "magnetic_order": "none"}, "notes_on_the_results": {"notes": ["Within 1.5 eV of the Fermi level the density of states, per eV and atom and averaged over about 0.1 eV, is highest (0.94) at −1.25 eV. It stays above half of that from −2.28 to −0.98 eV, which reaches beyond those 1.5 eV. Within 1.5 eV of the Fermi level it is lowest (0.21) at −0.55 eV."]}, "run_times": {"this_property": ["Our DFT code, r²SCAN single point with density of states (12 atoms, 6×6×6 k-mesh, 10×10×10 k-mesh for the density of states): 25 s on 16 vCPUs (AMD EPYC)."]}}